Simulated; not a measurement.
{"formula": "Rb4CaCd3F12", "space_group": "Im-3m", "property": "spin–orbit splittings at the band edges", "method": {"name": "r²SCAN with spin–orbit coupling", "program": "dft", "known_error": "In our tests on 11 semiconductors with no atom heavier than tellurium, r²SCAN's split-off energies were typically 5% under the measured ones (in Carrier and Wei, arXiv:cond-mat/0403409), while its gaps are usually too narrow, and its spin splittings have had only one test against measurement (Sakano et al., arXiv:1205.3005)."}, "notes": ["The bands, and so the gap, were made self-consistent with spin–orbit coupling, with no atom moved.", "The crystal has an inversion, which with time reversal keeps every level twofold, so no band's spins are split.", "The remaining notes are on the crystal's structure and ground state.", "The gap of a halide in r²SCAN is typically 25 to 35% too narrow, by our tests."], "values": {"r²SCAN_gap_without_the_coupling_eV": 4.5, "r²SCAN_gap_with_the_coupling_eV": 4.49, "valence_top_at": "Γ", "conduction_bottom_at": "Γ", "valence_spin_splitting_meV": 0, "valence_spin_splitting_coefficient_α_eV_Å": 0, "conduction_spin_splitting_meV": 0, "conduction_spin_splitting_coefficient_α_eV_Å": 0}, "structure": {"cell": {"a": 8.847}, "sites": [["Rb", "8c", 0.25, 0.25, 0.25], ["Ca", "2a", 0, 0, 0], ["Cd", "6b", 0, 0.5, 0.5], ["F", "12d", 0.25, 0, 0.5], ["F", "12e", 0.2506, 0, 0]], "relaxed_in": "r²SCAN", "starting_structure": "a calculated one from the Alexandria database"}, "ground_state": {"method": "r²SCAN", "program": "dft", "energy_above_hull_meV_per_atom": 0, "magnetic_order": "none"}, "notes_on_the_results": {"notes": ["Without the coupling, neither edge is a threefold level that lies clear of the other bands, so no split-off energy is given."]}, "run_times": {"this_property": ["r²SCAN+SOC single point with band energies (20 atoms, 3×3×3 k-mesh, with a search for the band edges over many further k-points): 8 s on 16 vCPUs (Intel Xeon)."]}}